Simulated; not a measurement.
{"formula": "C16H18ClNO3", "space_group": "P-1", "property": "refractive index and optical absorption", "method": {"name": "r²SCAN+rVV10 by independent particles, moved to HSE06's gap, without excitons, local fields, phonons or spin–orbit coupling", "program": "dft", "known_error": "In our tests on three crystals of molecules or rare-gas atoms the refractive index was 6 to 9% too high, partly because their relaxed cells are denser than the measured ones."}, "notes": ["Local fields, which are strong in a molecule or a molecular ion, would lower the index most along its bonds, and can halve the birefringence, though they hardly changed a carbonate's.", "The onsets rest on HSE06's gap, which is too narrow in such crystals, and leave out excitons, which lower a real edge and so take back much of that error, or reverse it. In our two tests, that gap lay 0.3 and 0.4 eV above the measured edge of absorption.", "Coordinates of k are in the reciprocal axes of the conventional cell."], "caution": "Some of these results are doubtful; see the notes after them.", "values": {"refractive_index_at_long_wavelengths": 1.92, "electronic_permittivity": 3.7, "refractive_index_at_589_nm": 2.63, "refractive_index_at_589_nm_by_polarisation": {"at 46° from c": 1.65, "at 40° from b": 1.89, "at 42° from a": 3.8}, "birefringence_at_long_wavelengths": 0.776, "birefringence_at_589_nm": 2.143, "abbe_number": null, "onset_of_direct_absorption_at_1_per_μm_eV": 2.2, "onset_above_band_gap_eV": 0.3, "onset_of_direct_absorption_at_10_per_μm_eV": 2.21, "direct_absorption_at_589_nm_per_μm": 0, "efficiency_of_an_ideal_solar_cell_0.5_μm_thick_by_direct_absorption_percent": 9.5}, "structure": {"cell": {"a": 4.806, "b": 8.511, "c": 18.234, "alpha": 87.01, "beta": 87.04, "gamma": 81.01}, "sites": [["C", "2i", -0.0002, 0.2587, 0.3182], ["C", "2i", 0.0058, 0.0517, 0.1045], ["C", "2i", 0.0593, 0.1869, 0.6202], ["C", "2i", 0.1725, 0.2702, 0.2574], ["C", "2i", 0.1932, 0.9657, 0.8399], ["C", "2i", 0.1933, 0.6802, 0.9174], ["C", "2i", 0.2421, 0.6311, 0.6593], ["C", "2i", 0.2768, 0.5734, 0.3887], ["C", "2i", 0.2977, 0.1076, 0.5716], ["C", "2i", 0.344, 0.4917, 0.7008], ["C", "2i", 0.3719, 0.4341, 0.4304], ["C", "2i", 0.39, 0.6646, 0.5931], ["C", "2i", 0.3973, 0.8358, 0.822], ["C", "2i", 0.3973, 0.6917, 0.8622], ["C", "2i", 0.3978, 0.1414, 0.2417], ["C", "2i", 0.4187, 0.6101, 0.3225], ["H", "2i", 0.0485, 0.1523, 0.3537], ["H", "2i", 0.11, 0.885, 0.3702], ["H", "2i", 0.0779, 0.3384, 0.8724], ["H", "2i", 0.1336, 0.2116, 0.6734], ["H", "2i", 0.1541, 0.207, 0.0263], ["H", "2i", 0.1439, 0.3758, 0.2211], ["H", "2i", 0.1734, 0.9575, 0.088], ["H", "2i", 0.1897, 0.0787, 0.8097], ["H", "2i", 0.1816, 0.5718, 0.9504], ["H", "2i", 0.2382, 0.6671, 0.1305], ["H", "2i", 0.222, 0.079, 0.5191], ["H", "2i", 0.2318, 0.4613, 0.7514], ["H", "2i", 0.2562, 0.4092, 0.4812], ["H", "2i", 0.3118, 0.7702, 0.5599], ["H", "2i", 0.3468, 0.7171, 0.2898], ["H", "2i", 0.4, -0.0007, 0.5995], ["H", "2i", 0.4553, 0.1863, 0.5605], ["H", "2i", 0.4479, 0.4124, 0.1485], ["O", "2i", 0.0493, 0.6653, 0.4177], ["O", "2i", 0.0821, 0.6299, 0.1588], ["O", "2i", 0.4335, 0.0126, 0.277], ["N", "2i", -0.0014, 0.8066, 0.9318], ["Cl", "2i", 0.4245, 0.2612, 0.9449]], "relaxed_in": "r²SCAN+rVV10", "starting_structure": "a measured one from the Crystallography Open Database"}, "ground_state": {"method": "r²SCAN+rVV10", "program": "dft", "energy_above_hull_meV_per_atom": 194, "magnetic_order": "none"}, "notes_on_the_results": {"notes": ["Every transition is moved up by 0.56 eV, which makes the least direct gap 2.20 eV, as in HSE06. The band gap in HSE06 is 1.90 eV, and without phonons nothing is absorbed between the two.", "The transition across r²SCAN+rVV10's least direct gap, at the zone-boundary point k = (0.5, 0.5, 0), is forbidden or nearly so: its Kane energy 2|p|²/m is under 0.01 eV. The first transition at that point whose mean Kane energy is 1 eV or more lies 0.07 eV higher. But absorption is strong just above that gap, so the transition across the least direct gap doesn't describe the edge.", "Some polarisation reaches 1 per μm at 2.20 eV, but from 2.66 to 3.04 eV none does, and only at 3.38 eV do they all. The first polarisation lies at 31° from a and the last at 36° from c, 89° apart. In between, the strongest absorption falls back to 0.00 per μm, at 2.66 eV.", "Up to 9 eV, the mean ε₂, smoothed by 0.1 eV, has 5 peaks, of which the lowest in energy and the most prominent are 7.4 at 2.3 eV, 2.2 at 3.8 eV, 3.0 at 5.1 eV and 2.0 at 6.5 eV.", "The mean index doesn't rise from 656 nm to 486, where it is 2.25 and 0.01, so it has no Abbe number.", "Sunlight (AM1.5G) offers 17.0 mA/cm² above the band gap of 1.90 eV, of which a film 500 nm thick on a mirror, with no reflection at its front, absorbs 6.6 by direct transitions. With only the radiative loss of a perfect absorber with that gap, a film's efficiency would be 9.5%. With so indirect a gap a real film also absorbs with a phonon's help, as silicon does, and could be far more efficient.", "A weaker band lies below the main absorption, and the onset at 1 per μm may be either's.", "The remaining notes are on the crystal's structure and ground state.", "In our tests on crystals of molecules, so narrow a gap in r²SCAN+rVV10 was typically 25 to 40% narrower than HSE06's, which may itself be too narrow."]}, "run_times": {"this_property": ["HSE06 single point with band energies (78 atoms, 15 k-points, bands at 7 k-points): 50 s on 32 vCPUs (Intel Xeon).", "r²SCAN+rVV10 single point with independent-particle optics (78 atoms, 24 k-points, 294 bands, k·p interpolation between the k-points): 69 s on 16 vCPUs (Intel Xeon).", "r²SCAN+rVV10 single point with independent-particle optics (78 atoms, 24 k-points, 1 k-point for the optics, 100 empty bands): 44 s on 16 vCPUs (Intel Xeon).", "Together these used 57 vCPU-minutes."]}}